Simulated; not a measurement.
{"material": "amorphous Ti₈₃Pb₁₇ oxide", "nominal_atomic_percent": {"O": 64.66, "Pb": 6.01, "Ti": 29.33}, "how_its_cells_were_made": "The learned potential PET-MAD-S 1.6 cooled 6 melts of about 99 atoms (starting temperature 2900 to 3500 K) at 65 to 77 K/ps, with its pressure corrected to DFT's, to 45% of their starting temperature, and then to 300 K in a few ps. VASP, in r²SCAN+rVV10 without spin, then relaxed each glass's atoms and volume at 0 K. Springs kept the hot anions from pairing. So fast a quench leaves more disorder than a real glass has, and the composition may really crystallise or unmix.", "cells": 6, "density": {"method": "The volume that VASP's r²SCAN+rVV10 gave after the learned potential's quench.", "known_error": "It was 4% from the measured density (root mean square) in 45 oxide glasses and dense films.", "g_per_cm3": 4.9}, "thermal_conductivity": {"method": "Calculated by the harmonic theory of Allen and Feldman, in r²SCAN+rVV10 without spin, by our plane-wave PAW DFT code. That relaxed each cell's atoms again at its volume, to 0.003 eV/Å, and found its force constants by perturbation theory, at 500 eV and Γ. They were interpolated to 4×4×4 wavevectors, with the long-ranged forces of the Born charges. A mode's diffusivity sums its couplings to the others by the heat flux, and we gave that sum's delta function a Gaussian's standard deviation of 1.1 to 1.2 meV, which is four spacings of the lower half of the modes. The modes have Bose–Einstein statistics, and the structure is frozen at every temperature. Anharmonicity, the long free paths of sound waves, any electrons' heat and a film's interfaces are left out.", "known_error": "It usually reads low, and it failed its check on films. For about 55 bulk oxide glasses at room temperature, it gave a median 0.8 of the measured value, and 0.65 to 1.1 for eight in ten. About a quarter of those were measured as diffusivities, which we multiplied by our own heat capacities. For 19 oxide and nitride films the median was 0.8 too, but that range was 0.5 to 1.6, and it predicted the changes between one laboratory's films no better than assuming none. In–Zn and In–Ga–Zn oxides read 0.45 to 0.75, and no oxide of Hf or Zr could be checked. Other temperatures are nearly unchecked, and the cold values can be much lower still, as Si₃N₄'s was at 100 K.", "numerical_tests": "In tests on three to fourteen oxide cells each, other k-points, a higher cutoff or HSE06 moved the value at 300 K by under 2%. Twice the atoms moved Al₂O₃'s by 2%, and SiO₂'s by −1 ± 8%. VASP's force constants, with our own sum, agreed within 3% in two cells.", "cautions": ["Some of these results are doubtful; see the notes after them."], "at_300_k_w_per_m_k": 0.966, "its_standard_error_over_the_cells": 0.01, "by_cell_at_300_k_w_per_m_k": {"1": 0.939, "2": 0.988, "3": 0.938, "4": 0.98, "5": 0.946, "6": 1.01}, "thermal_diffusivity_at_300_k_mm2_per_s": 0.391, "by_temperature_w_per_m_k": {"100 K": 0.433, "150 K": 0.638, "200 K": 0.786, "250 K": 0.891, "300 K": 0.966, "400 K": 1.06, "500 K": 1.11, "600 K": 1.14}, "notes_on_the_results": {"cautions": ["In cells 2 and 5, some interpolated modes away from Γ are imaginary, and are left out."]}}, "minimum_thermal_conductivity": {"method": "Cahill and Pohl's formula, for comparison, with the speeds of sound from Voigt's averages of VASP's r²SCAN+rVV10 elastic constants. For those a learned potential proposed how the ions follow a strain.", "known_error": "For about 75 oxides and nitrides, the value at 300 K was a median 1.0 times the measured one, and 0.7 to 1.6 for eight in ten. Such cells' Young's moduli average about a fifth under the measured ones, so the speeds are probably a tenth low.", "longitudinal_and_transverse_speeds_km_per_s": [5.17, 2.71], "at_300_k_w_per_m_k": 0.97, "at_high_temperature_w_per_m_k": 1.1}, "thermodynamics": {"method": "Our harmonic sums over the same r²SCAN+rVV10 modes of our DFT code, at constant volume.", "known_error": "They weren't checked against measurements. They leave out anharmonicity, expansion, the glass transition and the configurational entropy.", "heat_capacity_j_per_g_k": {"100 K": 0.203, "150 K": 0.311, "200 K": 0.395, "250 K": 0.458, "300 K": 0.505, "400 K": 0.565, "500 K": 0.599, "600 K": 0.62}, "vibrational_entropy_at_300_k_j_per_k_and_mole_of_atoms": 19.7, "zero_point_energy_mev_per_atom": 69.9}, "vibrations": {"method": "Our sums over the same harmonic r²SCAN+rVV10 modes and Allen–Feldman diffusivities of our DFT code, with the cells pooled. A participation ratio is 1 where all atoms share a mode's energy equally.", "known_error": "They weren't checked against measurements. In four cells of various glasses, VASP's wavenumbers agreed within about 5 cm⁻¹ (root mean square). So small a cell describes the lowest band poorly, and overstates a localised mode's participation ratio.", "columns": ["per cent of the modes", "their mean diffusivity in mm²/s", "per cent of the conductivity at 300 K", "their mean participation ratio at Γ", "per cent of the infrared intensity at Γ, by the Born charges of every cell"], "by_wavenumber_per_cm": {"0 to 50": [2.9, 0.475, 4.6, 0.05, 0.2], "50 to 100": [6.7, 0.354, 8.0, 0.17, 1.2], "100 to 150": [7.2, 0.509, 12.1, 0.44, 2.1], "150 to 200": [8.6, 0.477, 13.2, 0.45, 3.2], "200 to 250": [9.0, 0.443, 12.3, 0.46, 5.6], "250 to 300": [8.7, 0.435, 11.2, 0.46, 9.6], "300 to 350": [8.0, 0.402, 9.0, 0.45, 9.6], "350 to 400": [7.2, 0.354, 6.7, 0.43, 9.5], "400 to 450": [6.9, 0.333, 5.6, 0.4, 10.3], "450 to 500": [6.4, 0.301, 4.4, 0.39, 9.7], "500 to 550": [6.0, 0.288, 3.6, 0.36, 10.8], "550 to 600": [5.1, 0.289, 2.8, 0.32, 8.6], "600 to 650": [4.6, 0.271, 2.1, 0.3, 6.9], "650 to 700": [2.9, 0.254, 1.1, 0.28, 4.8], "700 to 750": [2.2, 0.303, 0.9, 0.29, 2.5], "750 to 800": [2.7, 0.309, 1.0, 0.29, 1.7], "800 to 850": [2.7, 0.295, 0.9, 0.22, 2.1], "850 to 900": [1.7, 0.234, 0.4, 0.14, 1.1], "900 to 950": [0.6, 0.098, 0.1, 0.06, 0.5], "950 to 1000": [0.1, 0.057, 0.0, 0.05, 0.0]}}, "dielectric_response": {"method": "Perturbation theory in r²SCAN+rVV10 by our DFT code, on a shifted 2×2×2 mesh, with the ions' part from the harmonic modes at Γ. One soft mode can dominate that part in a cell, so these are medians over every cell.", "known_error": "These weren't themselves checked against measurements. In 356 oxide cells both constants were a median 2% above those of a method in VASP, whose static constant erred by about 25% against measured oxides. That one was 1.6 to 1.8 times too high for five of nine films with much La or Zr, and only 0.4 to 0.6 of the four highest measured constants, those of Nb₂O₅, SrTa₂O₆, LaLuO₃ and a bismuth borate.", "electronic_dielectric_constant": 5.42, "static_dielectric_constant": 31.0, "mean_born_charges_e": {"O": -2.69, "Pb": 3.45, "Ti": 5.22}}, "run_times": ["r²SCAN+rVV10 relaxation, perturbation theory with a field and Allen–Feldman sums in our DFT code, 6 runs (99 atoms): 553 to 783 s each on 16 vCPUs (AMD EPYC)."]}